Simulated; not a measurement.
{"conductor": "CoSi2 (fluorite)", "space_group": "Fm-3m (225)", "shape": "a free-standing (111) film with both faces ending in Si that, as cut, lies 0.77 Å above the next layer, of Co", "atoms_in_the_bare_cut's_repeat": "Co4Si8", "cover_on_the_upper_face": "Cl", "nominal_thickness_nm_at_r²SCAN's_lattice": 1.23, "series": ["The (111) films of CoSi2 (fluorite) with both faces ending in Si that, as cut, lies 0.77 Å above the next layer, of Co, with Cl on the upper face", "Covers on the 1.23 nm (111) film of CoSi2 (fluorite) with both faces ending in Si that, as cut, lies 0.77 Å above the next layer, of Co"], "about": "The ballistic conductance counts the channels that are open along the current, with the atoms at rest. It's the most that this perfect periodic structure could pass, with ideal contacts, and isn't a resistivity: a real line conducts far less once it's longer than a mean free path, and roughness can scatter its surface's states most.", "method": "Plane-wave PAW DFT in VASP, in r²SCAN, PBEsol and RPBE, at 450 eV, with the datasets Si, Cl and Co, about 13 Å of vacuum and no dipole correction. The structure is r²SCAN's, and in PBEsol and RPBE it's scaled evenly to that method's own bulk volume, without being relaxed again. The self-consistent run, which gives the work function, has a Gaussian smearing of 0.06 eV, and k-points that span 60 Å or more. In its fixed potential we took the bands and their slopes at 685 k-points in r²SCAN, on a mesh that is 3 times as fine near the Fermi level. Our own script then continued each level linearly across its cell of that mesh, found the chemical potential at 300 K, and averaged the number of open channels over the electrons' energies. The bulk's values are calculated likewise, along the same direction. The nominal thickness is that of a layer that holds the conductor's atoms at the bulk's mean volume for an atom. The adsorption energy is over the bare film and half of a molecule of Cl2, at 0 K and with no zero-point energy, so a negative one binds. 1 fΩ m² is 10⁻¹⁵ Ω m², and one quantum is 77.5 µS.", "structure_found_by": "It's a flat cut through the crystal. It keeps r²SCAN's bulk lattice along its plane, in the shortest repeat. PBEsol relaxed all its atoms, both as cut and from a shaken start with no symmetry. The shaken one ended no lower, to within 5 meV, so r²SCAN then relaxed the other. Longer repeats and other packings weren't searched, so it needn't be the lowest form, and a real film might reconstruct or break up. One Cl atom in each repeat was then set on the upper face at 6 places in turn, and the whole film was shaken and relaxed in PBEsol. Those ended up to 0.03 eV apart, and r²SCAN relaxed the lowest, in any symmetry that it nearly had and that cost it no energy. It did the same for the next that was over 0.02 eV higher, and this is the lower of the two. Other coverages, other orders and starts beneath the face weren't tried. The cover has one atom in each repeat of the bare film, or 8.2 per nm². It's perfectly ordered, so it changes the bands but scatters nothing. Its atoms lie 3.8 Å apart, in rows that are 3.3 Å apart and run at 60° to [10-1] and 30° to [1-21]. r²SCAN's relaxation has 0.1 eV of smearing, and k-points that span 40 Å or more. With those it also tried a start with parallel moments and one with mixed signs. No moment of 0.1 μB stayed that lowers the cell by 3 meV, so the final runs start with no spin.", "tests": "Our sums gave free electrons' exact conductance within 1% in one, two and three dimensions, but they can miscount at a node or a small gap, usually upwards, unless the mesh there is very fine. Several metals' bulk conductances are within about 1% of those that a second code, our DFT code, gave by another method, and CoSi's and CuAl2's within 3%. A finer mesh moved most tested bulks' by at most about 1%. In seven films, of Cu, Ru, Mo, NiAl, MoP, CoSi and NbAs, a cutoff of 600 eV, 5 Å more vacuum, denser k-points or a finer mesh for the bands moved r²SCAN's conductance by at most 1.1%, its excess energy by 0.4% and its work function by 0.03 eV (0.7%). ", "lab_check": "The conductance hasn't been checked against measurements. The work functions missed our check, on 24 clean faces of ten elements, in films of 1.5 nm or more, against Derry, Kern and Worth's recommended values (as arXiv:1902.07811 quotes them). On average r²SCAN's were 0.28 eV (5.9%) off, PBEsol's 0.20 eV (4.2%) and RPBE's 0.41 eV (8.7%), mostly too low, where our mark was 5%. Their changes between faces were 38 to 43% off, against a mark of 35%, though about 89% had the right sign.", "results": {"r²SCAN": {"ballistic_conductance_along": {"[10-1]": {"in_quanta_of_2e2_over_h_per_nm_of_width": 11.3, "per_area_of_the_cross_section_per_fOhm_m2": 0.71, "the_bulk's_per_fOhm_m2": 0.799, "over_the_bulk's": 0.889, "over_the_bare_film's": 0.827, "quanta_with_the_chemical_potential_shifted_by_eV": {"-0.2": 11.8, "-0.1": 12.2, "+0.1": 9.88, "+0.2": 8.81}, "conductivity_over_the_bulk's_if_all_states_had_one_lifetime": 0.671}, "[1-21]": {"in_quanta_of_2e2_over_h_per_nm_of_width": 11.1, "per_area_of_the_cross_section_per_fOhm_m2": 0.704, "the_bulk's_per_fOhm_m2": 0.812, "over_the_bulk's": 0.867, "over_the_bare_film's": 0.823, "quanta_with_the_chemical_potential_shifted_by_eV": {"-0.2": 11.9, "-0.1": 12.2, "+0.1": 9.87, "+0.2": 8.86}, "conductivity_over_the_bulk's_if_all_states_had_one_lifetime": 0.671}}, "density_of_states_at_the_chemical_potential_per_eV_and_atom_of_the_conductor": 0.395, "the_bulk's_density_of_states": 0.32, "mean_of_the_two_faces'_work_functions_eV": 5.46, "adsorption_energy_eV_per_atom": -1.96}, "PBEsol": {"lengths_scaled_by": 0.9999, "ballistic_conductance_along": {"[10-1]": {"in_quanta_of_2e2_over_h_per_nm_of_width": 11.4, "per_area_of_the_cross_section_per_fOhm_m2": 0.719, "the_bulk's_per_fOhm_m2": 0.804, "over_the_bulk's": 0.895, "over_the_bare_film's": 0.836, "quanta_with_the_chemical_potential_shifted_by_eV": {"-0.2": 11.9, "-0.1": 12.3, "+0.1": 10.0, "+0.2": 8.66}, "conductivity_over_the_bulk's_if_all_states_had_one_lifetime": 0.681}, "[1-21]": {"in_quanta_of_2e2_over_h_per_nm_of_width": 11.3, "per_area_of_the_cross_section_per_fOhm_m2": 0.713, "the_bulk's_per_fOhm_m2": 0.819, "over_the_bulk's": 0.871, "over_the_bare_film's": 0.834, "quanta_with_the_chemical_potential_shifted_by_eV": {"-0.2": 11.9, "-0.1": 12.2, "+0.1": 10.0, "+0.2": 8.72}, "conductivity_over_the_bulk's_if_all_states_had_one_lifetime": 0.681}}, "density_of_states_at_the_chemical_potential_per_eV_and_atom_of_the_conductor": 0.416, "the_bulk's_density_of_states": 0.337, "mean_of_the_two_faces'_work_functions_eV": 5.39, "adsorption_energy_eV_per_atom": -1.82}, "RPBE": {"lengths_scaled_by": 1.0134, "ballistic_conductance_along": {"[10-1]": {"in_quanta_of_2e2_over_h_per_nm_of_width": 11.2, "per_area_of_the_cross_section_per_fOhm_m2": 0.699, "the_bulk's_per_fOhm_m2": 0.783, "over_the_bulk's": 0.893, "over_the_bare_film's": 0.834, "quanta_with_the_chemical_potential_shifted_by_eV": {"-0.2": 11.7, "-0.1": 12.1, "+0.1": 9.79, "+0.2": 8.54}, "conductivity_over_the_bulk's_if_all_states_had_one_lifetime": 0.68}, "[1-21]": {"in_quanta_of_2e2_over_h_per_nm_of_width": 11.1, "per_area_of_the_cross_section_per_fOhm_m2": 0.695, "the_bulk's_per_fOhm_m2": 0.798, "over_the_bulk's": 0.871, "over_the_bare_film's": 0.833, "quanta_with_the_chemical_potential_shifted_by_eV": {"-0.2": 11.8, "-0.1": 12.1, "+0.1": 9.82, "+0.2": 8.64}, "conductivity_over_the_bulk's_if_all_states_had_one_lifetime": 0.68}}, "density_of_states_at_the_chemical_potential_per_eV_and_atom_of_the_conductor": 0.435, "the_bulk's_density_of_states": 0.354, "mean_of_the_two_faces'_work_functions_eV": 5.31, "adsorption_energy_eV_per_atom": -1.61}}, "agreement_on_the_conductance_per_area": {"[10-1]": {"range_across_methods_as_percent_of_their_mean": 3, "it_is": "below the bulk's in every method"}, "[1-21]": {"range_across_methods_as_percent_of_their_mean": 3, "it_is": "below the bulk's in every method"}}, "inside_the_film": {"about": "In r²SCAN. The shares of the conductance along [10-1] weigh each state by its projections on the atoms' spheres, which favour d orbitals.", "layers": 12, "spacings_of_the_top_layers_in_the_bulk_and_here_A": [[0.767, 0.731], [0.767, 0.569], [1.534, 1.664]], "the_cover": {"atoms_per_nm2": 8.2, "height_over_the_conductor's_highest_atom_A": 2.06, "bonds_within_1.25_times_its_shortest_A": {"Si": [2.06]}, "percent_of_the_conductance": 1.6}, "percent_of_the_conductance_by_layer_from_the_top": [["Si", 2.4], ["Co", 16.0], ["Si", 2.0], ["Si", 2.0], ["Co", 15.9], ["Si", 2.2], ["Si", 2.4], ["Co", 17.7], ["Si", 2.9], ["Si", 2.9], ["Co", 27.3], ["Si", 4.6]]}, "structure_in_r²SCAN": {"repeat_A": [[3.757, 0.0, 0.0], [1.8785, 3.2536, 0.0]], "currents'_directions": {"[10-1]": [1.0, 0.0, 0.0], "[1-21]": [0.0, -1.0, 0.0]}, "atoms_A": [["Si", 3.769, 2.173, 7.575], ["Co", 1.89, 1.088, 8.231], ["Si", 0.012, 0.004, 9.036], ["Si", 1.89, 1.088, 10.522], ["Co", 0.012, 0.004, 11.336], ["Si", 3.769, 2.173, 12.112], ["Si", 0.012, 0.004, 13.619], ["Co", 3.769, 2.173, 14.438], ["Si", 1.89, 1.088, 15.096], ["Si", 3.769, 2.173, 16.759], ["Co", 1.89, 1.088, 17.328], ["Si", 0.012, 0.004, 18.059], ["Cl", 0.012, 0.004, 20.116]]}, "run_times": ["r²SCAN relaxation of a bulk crystal, in VASP, 2 runs (3 atoms): 20 to 49 s each on 16 vCPUs (AMD EPYC).", "r²SCAN bands of a bulk crystal, in VASP (3 atoms): 301 s on 32 vCPUs (AMD EPYC).", "PBEsol relaxation of a bulk crystal, in VASP, 2 runs (3 atoms): 12 to 26 s each on 16 vCPUs (AMD EPYC).", "PBEsol bands of a bulk crystal, in VASP (3 atoms): 138 s on 32 vCPUs (AMD EPYC).", "RPBE relaxation of a bulk crystal, in VASP, 2 runs (3 atoms): 9 to 20 s each on 16 vCPUs (AMD EPYC).", "RPBE bands of a bulk crystal, in VASP (3 atoms): 169 s on 32 vCPUs (AMD EPYC).", "PBEsol relaxation of a film, in VASP, 10 runs (12 to 13 atoms): 41 to 1,346 s each on 16 vCPUs (AMD EPYC, Intel Xeon).", "r²SCAN relaxation of a film, in VASP, 3 runs (12 to 13 atoms): 763 to 1,785 s each on 16 vCPUs (AMD EPYC, Intel Xeon).", "r²SCAN single point of a film, in VASP, 7 runs (12 to 13 atoms): 166 to 966 s each on 16 vCPUs (AMD EPYC).", "r²SCAN bands of a film, in VASP, 2 runs (12 to 13 atoms): 2,251 to 3,394 s each on 16 vCPUs (AMD EPYC).", "r²SCAN single point of a bulk crystal, in VASP (3 atoms): 129 s on 16 vCPUs (AMD EPYC).", "PBEsol bands of a film, in VASP, 2 runs (12 to 13 atoms): 676 to 1,607 s each on 16 vCPUs (AMD EPYC).", "PBEsol single point of a bulk crystal, in VASP (3 atoms): 29 s on 16 vCPUs (AMD EPYC).", "RPBE bands of a film, in VASP, 2 runs (12 to 13 atoms): 751 to 2,212 s each on 16 vCPUs (AMD EPYC).", "RPBE single point of a bulk crystal, in VASP (3 atoms): 45 s on 16 vCPUs (AMD EPYC).", "PBEsol relaxation of a film, in VASP, which ended unfinished (13 atoms): 1,613 s on 16 vCPUs (AMD EPYC).", "r²SCAN relaxation of a molecule, in VASP, 2 runs (2 atoms): 20 to 36 s each on 16 vCPUs (Intel Xeon).", "r²SCAN single point of a molecule, in VASP (2 atoms): 18 s on 16 vCPUs (AMD EPYC).", "PBEsol single point of a film, in VASP (12 atoms): 59 s on 16 vCPUs (Intel Xeon).", "PBEsol relaxation of a molecule, in VASP, 2 runs (2 atoms): 10 to 11 s each on 16 vCPUs (Intel Xeon).", "PBEsol single point of a molecule, in VASP (2 atoms): 6 s on 16 vCPUs (Intel Xeon).", "RPBE single point of a film, in VASP (12 atoms): 93 s on 16 vCPUs (AMD EPYC).", "RPBE relaxation of a molecule, in VASP, 2 runs (2 atoms): 8 to 14 s each on 16 vCPUs (AMD EPYC).", "RPBE single point of a molecule, in VASP (2 atoms): 9 s on 16 vCPUs (AMD EPYC)."]}